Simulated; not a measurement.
{"formula": "HfW2O8", "space_group": "P2_13", "property": "Seebeck coefficient against doping and temperature", "of": {"carriers": "electrons"}, "method": {"name": "Boltzmann equation at a constant relaxation time, on HSE06's bands with spin–orbit coupling, as our own script fitted them to its levels and r²SCAN's", "program": "The DFT code and BoltzTraP2 26.3.1", "known_error": "In our only tests with gaps over 1 eV in r²SCAN, on three oxides and TiCoSb, whose gaps reach 2.2 eV, it fell short of all 14 measured coefficients, typically by a third. Our checks add no k-points between the lines that a note describes, so a value can occasionally be off by several times what they show, above all where many bands cross near an edge, as in a supercell."}, "notes": ["Each mass is that of one parabolic band with as many electrons and the same conductivity or Seebeck coefficient.", "While one sign of carrier conducts, the coefficient depends on how the relaxation time changes with energy, and not on its length. The second set of values has scattering in proportion to the density of states, which in doped crystals missed measurements by more, nearly always falling short, and sometimes had the wrong sign.", "The highest power factor is sought among the dopings of 10¹⁷ to 10²¹ per cm³ that give the coefficient the carriers' own sign, and leave the Fermi level within 0.5 eV of the gap.", "Doping only moves the Fermi level in the static crystal's bands, which is crude at 10²¹ per cm³. Phonon drag and polarons are left out, and whether the crystal can be so doped or so heated isn't calculated.", "The remaining notes are on the crystal's structure and ground state.", "In a wide-gap oxide of Ti, V, Nb, Ta, Mo or W, the gap in r²SCAN is typically 0 to 15% below the measured edge of absorption, by our tests."], "structure": {"cell": {"a": 9.171}, "sites": [["Hf", "4a", 0.2515, 0.2515, 0.2515], ["W", "4a", 0.5913, 0.5913, 0.5913], ["W", "4a", 0.8509, 0.8509, 0.8509], ["O", "4a", 0.4834, 0.4834, 0.4834], ["O", "4a", 0.7418, 0.7418, 0.7418], ["O", "12b", 0.038, 0.8069, 0.8178], ["O", "12b", 0.0446, 0.3028, 0.188]], "relaxed_in": "r²SCAN", "starting_structure": "a calculated one from the Materials Project"}, "values": {"net_doping_per_cm3": [1e+18, 1e+19, 1e+20, 1e+21], "seebeck_coefficient_microvolt_per_K": {"300 K": [-727, -529, -331, -131], "600 K": [-762, -564, -365, -160], "900 K": [-781, -582, -383, -180]}, "seebeck_coefficient_with_scattering_by_density_of_states_microvolt_per_K": {"300 K": [-720, -522, -325, -132], "600 K": [-772, -573, -374, -174], "900 K": [-792, -593, -395, -193]}, "conductivity_over_relaxation_time_1e18_per_ohm_m_s": {"300 K": [0.0061, 0.061, 0.6, 5.7], "600 K": [0.0049, 0.049, 0.48, 4.4], "900 K": [0.004, 0.04, 0.39, 3.6]}, "fermi_level_above_the_conduction_band_bottom_eV": {"300 K": [-0.17, -0.11, -0.05, 0.03], "600 K": [-0.37, -0.25, -0.13, 0.0], "900 K": [-0.59, -0.41, -0.23, -0.04]}, "conductivity_mass_in_electron_masses": {"300 K": [4.6, 4.6, 4.7, 5.0], "600 K": [5.8, 5.8, 5.8, 6.3], "900 K": [7.1, 7.1, 7.1, 7.8]}, "seebeck_mass_in_electron_masses": {"300 K": [6.1, 6.1, 6.0, 5.0], "600 K": [4.0, 4.0, 3.9, 3.4], "900 K": [3.1, 3.1, 3.0, 2.7]}, "highest_power_factor_over_relaxation_time_1e10_W_per_m_K2_s": {"300 K": 11, "600 K": 12, "900 K": 12}, "doping_at_that_power_factor_per_cm3": {"300 K": 6e+20, "600 K": 7e+20, "900 K": 8e+20}, "seebeck_coefficient_at_that_power_factor_microvolt_per_K": {"300 K": -182, "600 K": -195, "900 K": -198}, "gap_of_these_bands_eV": 5.39}, "ground_state": {"method": "r²SCAN", "program": "dft", "energy_above_hull_meV_per_atom": 40, "magnetic_order": "none"}, "notes_on_the_results": {"notes": ["The bands are r²SCAN's, corrected by a fit to HSE06's own levels at 33 k-points. Near the edges the fit misses a point that is left out of it by about 2 meV, on average.", "The bands have a gap of 5.39 eV, against a gap of 4.33 eV in r²SCAN with spin–orbit coupling.", "Within 0.3 eV of their bottom, the conduction bands have minima at a point near k = (0.38, 0.12, 0) (one valley, in one spin–orbit branch), at X (3 valleys, in one spin–orbit branch, 0.01 eV higher), at X (3 valleys, 0.03 eV higher), at Γ (one valley, in one spin–orbit branch, 0.14 eV higher) and further off at other points. Here k is in the reciprocal axes of the conventional cell. Valleys with a barrier of under 15 meV between them count as one. Where the coupling parts the spins, a valley that is named for a point may lie beside it. Where two bands cross, the interpolation can make the crossing look like a valley.", "The sums count the calculated bands' states within 1.2 eV of the band edges, with BoltzTraP2's limit on the Fermi function's argument (fd._FD_XMAX) set to 60. For the second set, our script finds the mean squared velocity at each energy in bins of 0.005 meV, on up to eight randomly shifted k-meshes.", "BoltzTraP2 interpolated the bands from 102 k-points that symmetry leaves distinct, and misses further points near the edges by about 1 meV. The crystal's lattice planes lie up to 9.2 Å apart, so each k-point near a band edge was put on a line of 12 across the zone, at right angles to those planes. As a check, the sums were repeated with lines of half as many, with other random shifts. That changes the given tables of Seebeck coefficients and conductivities by 4% or less, with a coefficient's size taken as at least 86 μV/K and at most 500."]}, "run_times": {"this_property": ["r²SCAN+SOC single point with band energies, 5 runs (44 atoms, 3×3×3 k-mesh): from 41 s (bands at 3 k-points) to 2.0 min (bands at 25 k-points) on 16 vCPUs (AMD EPYC), summing to 6.2 min.", "Gaussian-process model of a hybrid's correction to the bands, 3 runs: 1 to 2 s each on 4 vCPUs (Intel Xeon), summing to 4 s.", "HSE06+SOC single point with band energies, 5 runs (44 atoms, 2×2×2 k-mesh, light settings): from 6.9 min (bands at 5 k-points) to 11 min (bands at 6 k-points) on 32 vCPUs (Intel Xeon), summing to 46 min.", "r²SCAN+SOC single point with band energies, 2 runs (44 atoms, 3×3×3 k-mesh, bands at 37 k-points): 3.6 to 5.2 min each on 16 vCPUs (Intel Xeon).", "BoltzTraP2, band interpolation and Boltzmann transport, 2 runs (44 atoms, 92 bands): 52 s (102 irreducible k-points) and 53 s (35 irreducible k-points) on 4 vCPUs (AMD EPYC).", "BoltzTraP2, band interpolation and search for valleys (44 atoms, 92 bands, 34 irreducible k-points): 3 s on 4 vCPUs (AMD EPYC).", "Together these used 29 vCPU-hours."]}}